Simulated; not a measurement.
{"formula": "GeSi3", "space_group": "P-4m2", "property": "a dopant's or impurity's charge states, levels and formation energy", "of": {"defect": "interstitial O"}, "series": ["Guests between the atoms in GeSi3 (P-4m2)", "O between the atoms in different crystals"], "results": {"r²SCAN": {"method": {"name": "r²SCAN supercell at one k-point, searched from several starting structures in PBEsol, corrected for its size, and set against HSE06's band edges, with the energies of the states that are stable or nearly so from a larger supercell of 96 atoms at four k-points", "program": "VASP 6.6.1 for the supercells and the alignment of the band edges, and our DFT code for the host's permittivities, gap in HSE06 and competing phases, with our own scripts for the search, the relaxations and the size correction", "known_error": "As it's run here, against 10 measured levels of interstitials (all in Si or Ge), this method was 0.08 eV off on average, or 7% of the gap (18% at worst), where guessing mid-gap is 27% off. Any that it didn't find in the gap (2) count as at its edge. That passed our mark. For impurities of all sorts it missed our pass mark in Ge, since it lacked over a fifth of the levels and it often mistook the change from one guest to another: 29 levels were 24% of the gap off on average, and mostly too high. The tests of the method as it's run here weren't blind: the calculation, and our rules for which values count, were refined after results on those cases had been seen, though nothing was fitted to them. Formation energies were checked only for 8 interstitial 3d metals in Si, and were 0.43 eV (16%) from measured ones on average, and mostly too low.", "formation_energies": "They are VASP's, all raised by 0.08 eV, which is our DFT code's difference from it on single points at a charge of 0, each with its own elements. That is because VASP's PAW files here are lighter."}, "values": {"host_band_gap_in_HSE06_eV": 0.92, "stable_charges": [0], "further_charges_may_be_stable": true, "transition_levels": [], "formation_energy_with_fermi_level_at_valence_band_top_eV": {"0": 1.7}, "formation_energy_with_fermi_level_in_mid_gap_eV": 1.7, "growth_for_these_energies": {"favours_the_defect": "most", "chemical_potentials_from_elements_at_0_K_eV": {"O": -4.53}, "in_equilibrium_with": ["the phases into which the crystal would decompose, in its place", "elemental Si", "solid SiO₂ from the Materials Project"]}}, "bader_charges": {"method": "Bader's partition of r²SCAN's density in our DFT code, on VASP's structures and spins, in units of e. They are usually much smaller than formal charges.", "doubt": "For this defect, or for many in silicon, our DFT code warned of the partition, or left some electrons in basins without a nucleus. So all these charges may be far off.", "by_the_cell's_charge": {"0": {"guest": -1.72, "nearest_neighbours": [{"element": "Si", "count": 2, "mean_charge": 0.98, "in_the_perfect_crystal": 0.1}]}}}, "second_code": {"method": "Our DFT code repeated the stable states in r²SCAN as single points on VASP's structures and spins, with its own PAW files and its own energies of the elements. It then searched each for a lower electronic state, with the spin free and the atoms held. The structures, the band edges, any change in a larger supercell and any hydrogen-like estimate are taken from the first calculation, so those aren't checked.", "formation_energy_from_the_elements_in_mid_gap": {"VASP_eV": -2.91, "dft_eV": -2.83, "difference_as_percent": 2.8}, "search_by_charge": {"0": "It found no state more than 0.05 eV lower."}}}, "HSE06": {"method": {"name": "HSE06 supercell at one k-point, with the atoms relaxed from where r²SCAN left them after a search in PBEsol, and corrected for its size, with r²SCAN's changes of energy in a larger supercell of 96 atoms at four k-points", "program": "Our DFT code, after the semilocal runs in VASP 6.6.1, with our own scripts for the search, the relaxations and the size correction", "known_error": "As it's run here, against 9 measured levels of interstitials (all in Si or Ge), this method was 0.13 eV off on average, or 12% of the gap (28% at worst), where guessing mid-gap is 26% off. Any that it didn't find in the gap (2) count as at its edge. That missed our pass mark, since it lacked over a fifth of the levels. It gave no value for 1 more. For impurities of all sorts it missed our pass mark in Ge, since it lacked over a fifth of the levels and it often mistook the change from one guest to another: 30 levels were 24% of the gap off on average, and mostly too high. The tests of the method as it's run here weren't blind: the calculation, and our rules for which values count, were refined after results on those cases had been seen, though nothing was fitted to them."}, "values": {"host_band_gap_eV": 0.91, "stable_charges": [0], "further_charges_may_be_stable": true, "transition_levels": []}}, "DD-RSH-CAM": {"method": {"name": "DD-RSH-CAM supercell at one k-point, with the atoms relaxed from where r²SCAN left them after a search in PBEsol, and corrected for its size, with r²SCAN's changes of energy in a larger supercell of 96 atoms at four k-points", "program": "Our DFT code, after the semilocal runs in VASP 6.6.1, with our own scripts for the search, the relaxations and the size correction", "known_error": "As it's run here, against 9 measured levels of interstitials (all in Si or Ge), this method was 0.23 eV off on average, or 20% of the gap (54% at worst), and mostly too high, where guessing mid-gap is 26% off. Any that it didn't find in the gap (2) count as at its edge. That missed our pass mark, since it lacked over a fifth of the levels. It gave no value for 1 more. For impurities of all sorts it missed our pass mark in Ge, since it lacked over a fifth of the levels and it often mistook the change from one guest to another: 30 levels were 23% of the gap off on average, and mostly too high. The tests of the method as it's run here weren't blind: the calculation, and our rules for which values count, were refined after results on those cases had been seen, though nothing was fitted to them."}, "values": {"host_band_gap_eV": 0.86, "stable_charges": [0], "further_charges_may_be_stable": true, "transition_levels": []}}}, "agreement": "The functionals r²SCAN, HSE06 and DD-RSH-CAM agree that this defect stays neutral, with no donor or acceptor level. Further charges may be stable in each. These results aren't independent: the hybrids start from r²SCAN's structures and spins, or from each other's, and try no other charge, and r²SCAN takes HSE06's band edges.", "formation_energy_from_the_elements_in_mid_gap": {"about": "The guest comes from its element at 0 K, and any atom that it replaces returns to its own, so no compound limits their chemical potentials. The Fermi level is in the middle of HSE06's gap, and each method has its own lowest charge there. The elements have r²SCAN's structures and magnetic orders in each method, but for weak moments and moves worth under 0.05 eV, and any change that r²SCAN found in a larger supercell is added in each. Unless it's noted otherwise, the r²SCAN and rev-vdW-DF2 values are VASP's, shifted by our DFT code's difference from it on single points in r²SCAN. The HSE06 value comes from the same code and supercells as its levels, with no dispersion forces. The rev-vdW-DF2 value comes from single points in VASP on r²SCAN's structures and spins, at each charge within 0.5 eV of the lowest in r²SCAN. HSE06's and rev-vdW-DF2's formation energies haven't been checked against measurements.", "r²SCAN": {"program": "VASP, shifted towards our DFT code", "charge": 0, "energy_eV": -2.83}, "HSE06": {"program": "our DFT code", "charge": 0, "energy_eV": -2.66, "by_charge_with_fermi_level_at_valence_band_top_eV": {"0": -2.66}}, "rev-vdW-DF2": {"program": "VASP, shifted towards our DFT code", "charge": 0, "energy_eV": -2.72}, "agreement": {"on_the_sign": "they agree", "spread_eV": 0.17, "spread_as_percent_of_the_mean_size": 6}}, "explaining_quantities": {"about": "These are for the first supercell, and the charges that came out stable, except those whose energy is only an estimate. Each functional relaxes from the last one's structure, and stops once it's predicted to gain under 8 meV more (16 in r²SCAN, after its first step), so distances may be a few hundredths of an Å off its own minimum, or still the last one's. One k-point can split bonds that should be equal, by as much as 6% for a soft centre in a narrow gap, and so a splitting of that size doesn't show a real distortion. A guest's move off its site may be false too. Orbitals are Kohn–Sham ones at the supercell's one k-point, which misses the band edges, and count from that functional's own valence-band top with no correction for the cell's charge, so they aren't transition levels. The nearest atoms needn't all be bonded.", "host_band_edges_on_r²SCAN's_structure_with_the_mean_potentials_aligned": {"r²SCAN": {"valence_band_top_eV": 0.0, "conduction_band_bottom_eV": 0.57}, "HSE06": {"valence_band_top_eV": -0.23, "conduction_band_bottom_eV": 0.69}}, "host_static_permittivity_in_r²SCAN_principal_values": [12.4, 12.4, 12.4], "r²SCAN": {"moments_and_shares": "within VASP's atomic spheres", "by_charge": {"0": {"nearest_atoms_Å": {"Si": [1.63, 1.63, 2.95, 2.97]}, "largest_move_of_a_host_atom_Å": 0.44, "the_cell's_moment_μB": 0, "highest_filled_orbital": {"eV": -0.32, "percent_on_the_guest": 0}, "lowest_empty_orbital": {"eV": 1.17, "percent_on_the_guest": 1}}}}, "HSE06": {"moments_and_shares": "Hirshfeld's and Voronoi's, in our DFT code", "by_charge": {"0": {"nearest_atoms_Å": {"Si": [1.62, 1.63, 2.95, 2.98]}, "largest_move_of_a_host_atom_Å": 0.44, "the_cell's_moment_μB": 0, "highest_filled_orbital": {"eV": -0.36, "percent_on_the_guest": 0}, "lowest_empty_orbital": {"eV": 1.55, "percent_on_the_guest": 1}}}}, "DD-RSH-CAM": {"moments_and_shares": "Hirshfeld's and Voronoi's, in our DFT code", "by_charge": {"0": {"nearest_atoms_Å": {"Si": [1.6, 1.61, 2.95, 2.97]}, "largest_move_of_a_host_atom_Å": 0.42, "the_cell's_moment_μB": 0, "highest_filled_orbital": {"eV": -0.35, "percent_on_the_guest": 0}, "lowest_empty_orbital": {"eV": 1.48, "percent_on_the_guest": 1}}}}}, "structure": {"host": {"relaxed_in": "r²SCAN", "relaxed_by": "our DFT code", "cell": {"a": 3.886, "c": 5.493}, "sites": [["Ge", "1a", 0, 0, 0], ["Si", "1c", 0.5, 0.5, 0.5], ["Si", "2g", 0, 0.5, 0.2549]], "starting_structure": "an ordered model of a disordered alloy, made by putting other elements into a structure from the Materials Project or the Crystallography Open Database and relaxing it with the learned potential PET-OMat"}, "defect_in_r²SCAN": {"supercell_vectors_Å": [[-3.886, -7.771, -5.493], [3.886, -7.771, 5.493], [-7.771, 3.886, 5.493]], "the_16_nearest_atoms_from_the_guest_by_charge_Å": {"0": [["Si", -0.12, 1.18, 1.11], ["Si", -0.12, -1.46, -0.71], ["Si", -0.16, 2.91, -0.45], ["Si", 1.86, -1.29, -1.93], ["Si", -2.12, -1.24, -1.9], ["Ge", 1.83, 0.88, 2.39], ["Si", -0.13, -3.14, 0.9], ["Ge", -2.11, 0.86, 2.36], ["Si", 1.78, 2.71, -1.79], ["Ge", 1.77, 0.76, -3.19], ["Ge", -2.07, 0.79, -3.19], ["Si", -2.08, 2.75, -1.8], ["Si", 3.7, 0.8, 0.89], ["Si", 3.7, -1.15, -0.44], ["Si", -3.96, 0.77, 0.82], ["Si", -3.99, -1.17, -0.49]]}}}, "notes": {"on all the methods": ["Charges from 0 to −2 were calculated, in a supercell of 48 atoms whose images lie 10.3 Å apart. There, at one mean-value k-point, away from Γ, VASP relaxed 33 defect structures with PBEsol, and then, with r²SCAN, the best at each charge that the defect held. A relaxation stops, often at its first step in the second functional, once it is predicted to gain under 4 meV more in the first or 8 meV in the second (16 after its first step), and that gain is counted. One that runs out of steps may have up to 50 meV left. The size correction (after Kumagai and Oba) uses a static permittivity of 12.4. Of the structures in PBEsol, 12 began from random places, at a charge of 0. Where PBEsol left other forms near the best there, the lowest few were relaxed in r²SCAN too. Last, two in PBEsol began from the best structure of a nearby charge. That stage, with its finds carried to nearby charges, lowered the first supercell's own state by 0.95 eV at 0. Since the first supercell's size can decide between close structures, two more of them, at a charge of 0, were relaxed in r²SCAN in a larger one too. No clearly lower state came of that.", "No run was made at a positive charge, since the search stops where PBEsol shows no level of the defect's own for more holes, so such a state isn't ruled out.", "Only its likeliest places and some random ones were calculated, so a lower one may have been missed.", "A guest that takes a host atom's site, and leaves that atom between the others, can count as this defect too, but the search often misses such forms. The values aren't compared with those of the two as separate defects, which may cost less.", "Only the nearest neighbours are listed, so longer bonds may be left out.", "Every value leaves out spin–orbit coupling, which in r²SCAN narrows the host's gap by 0.04 eV (7%).", "The host was relaxed with its symmetry kept. On a coarser k-mesh that both codes took, VASP's gap with the supercell's PAW files differs from our DFT code's in HSE06 by +0.010 eV (+1.1%), and in DD-RSH-CAM by +0.031 eV (+3.5%).", "DD-RSH-CAM's share of exact exchange comes from the electronic permittivity in r²SCAN, and wasn't made self-consistent. Fitted to the screening in the random-phase approximation on r²SCAN's bands, its inverse range is 1.23 Å⁻¹.", "The search can still miss a lower structure. In 91 settled defects of a random sample, twelve further random starting structures at each charge that they held lowered the least energy at some Fermi level by over 0.1 eV in 11, in r²SCAN's first supercell. The median of those falls was 0.4 eV (17% of the gap), and the largest 1.9 eV. Counting unstable charges too, 27 of 424 states fell by over 0.1 eV. This record's values include no such further random structures.", "To scale any error here, 0.1 eV is 11% of this crystal's gap in HSE06. The tests and other runs of ours that the methods' notes cite mostly used earlier builds of the programs."], "on r²SCAN": ["Aligned by the mean electrostatic potential, HSE06's valence-band top lies 0.23 eV below r²SCAN's, and its conduction-band bottom 0.12 eV above r²SCAN's, whose gap is 0.57 eV with the supercell's settings. Unless it is said below, a deep level stays put while those edges move, so its depth changes by that edge's shift.", "With r²SCAN, VASP also relaxed the states that are stable or nearly so in a larger supercell, of 96 atoms whose images lie 13.5 Å apart, and corrected them likewise. That changed their energies by +0.15 eV at 0. In that cell they and the perfect crystal were last relaxed with four k-points in place of one, which by itself changed their energies by up to 0.07 eV. The results include those changes, while the structures are the first cell's. Any other charge takes the change of the nearest one that was repeated. Counting from the valence-band top, the first cell alone gave no level in the gap. A still larger cell might move the formation energy by up to as much again, either way.", "The defect is neutral at every Fermi level, with no level in the gap.", "At a charge of 0, it has 2 Si at 1.63 Å.", "These energies put the crystal 8 meV per atom above its competing phases of other formulas, which is within the functional's error, so it is taken as level with them, which narrows the chemical potentials' range or fixes them. From its element at 0 K, whatever else that would form, it costs 4.53 eV less.", "With the Fermi level at the valence-band top, the formation energy is 5.14 eV at a charge of −1 and 5.74 eV at −2. By these runs those charges are never stable, and in a larger cell the defect may not keep them.", "O₂ is taken as no richer than at 1000 K and 1 bar, and all else is at 0 K.", "The chemical potentials rest on energies at 0 K in r²SCAN, by our DFT code, of the elements, the host and any competing phases, each relaxed within its symmetry and searched for lower magnetic states in small cells. Those phases were picked from lists of known and predicted crystals by earlier calculations and learned potentials' estimates, so one may have been missed. Unmeasured cells that seem to be only the host with a little of the guest weren't counted."], "on HSE06": ["Our DFT code then relaxed the perfect cell and three of the defect's structures in HSE06, on the same lattice. The perfect cell's atoms hardly moved. The valence-band top and the gap of 0.91 eV are HSE06's by our DFT code for the crystal's own cell, whose atoms were relaxed likewise, but on a k-mesh and with its symmetry kept. That narrowed the gap by 0.01 eV.", "At each structure's end our DFT code searched for a lower electronic state, with the net spin free. The atoms were held in that search, so it can miss a state that is lower only once they have moved. For the states that count it found none more than 0.03 eV lower.", "With r²SCAN, VASP also relaxed the states that are stable or nearly so in a larger supercell, of 96 atoms whose images lie 13.5 Å apart, and corrected them likewise. That changed their energies by +0.15 eV at 0. In that cell they and the perfect crystal were last relaxed with four k-points in place of one, which by itself changed their energies by up to 0.07 eV. HSE06 wasn't run in that cell, and its energies at those charges are given the same changes. Any other charge takes the change of the nearest one that was repeated.", "The defect is neutral at every Fermi level, with no level found in the gap. No positive state was found to be stable in the gap. No negative state was found to be stable in the gap.", "Counting from the valence-band top, the study from r²SCAN's energies, in HSE06's gap of 0.92 eV on r²SCAN's structure, has no level in the gap.", "At a charge of 0, it has 2 Si at 1.62 Å.", "The defect's own relaxation in HSE06 gained 0.01 eV at 0, 0.01 eV at −1 and 0.01 eV at −2."], "on DD-RSH-CAM": ["Our DFT code then relaxed the perfect cell and three of the defect's structures in DD-RSH-CAM, on the same lattice. The perfect cell's atoms hardly moved. The valence-band top and the gap of 0.86 eV are DD-RSH-CAM's by our DFT code for the crystal's own cell, whose atoms were relaxed likewise, but on a k-mesh and with its symmetry kept. That narrowed the gap by 0.03 eV. DD-RSH-CAM's share of exact exchange falls from 100% at short range to 8% at long range, which is the inverse of the crystal's electronic permittivity, and is half way between at 0.4 Å.", "At each structure's end our DFT code searched for a lower electronic state, with the net spin free. The atoms were held in that search, so it can miss a state that is lower only once they have moved. For the states that count it found none more than 0.03 eV lower.", "With r²SCAN, VASP also relaxed the states that are stable or nearly so in a larger supercell, of 96 atoms whose images lie 13.5 Å apart, and corrected them likewise. That changed their energies by +0.15 eV at 0. In that cell they and the perfect crystal were last relaxed with four k-points in place of one, which by itself changed their energies by up to 0.07 eV. DD-RSH-CAM wasn't run in that cell, and its energies at those charges are given the same changes. Any other charge takes the change of the nearest one that was repeated.", "The defect is neutral at every Fermi level, with no level found in the gap. No positive state was found to be stable in the gap. No negative state was found to be stable in the gap.", "Counting from the valence-band top, the study from r²SCAN's energies, in HSE06's gap of 0.9 eV, has no level in the gap.", "At a charge of 0, it has 2 Si at 1.60 Å.", "The defect's own relaxation in DD-RSH-CAM gained 0.03 eV at 0, 0.02 eV at −1 and 0.03 eV at −2."]}, "run_times": ["HSE06 single point, with a search for lower states, in our DFT code (48 atoms): 136 s on 8 vCPUs (AMD EPYC).", "HSE06 relaxation, with a search for lower states, in our DFT code, 4 runs (48 to 49 atoms): 58 to 600 s each on 8 vCPUs (AMD EPYC, Intel Xeon).", "HSE06 band edges of the host in our DFT code, 2 runs (4 atoms): 7 to 12 s each on 16 vCPUs (AMD EPYC, Intel Xeon).", "HSE06 relaxation of the host's own cell in our DFT code (4 atoms): 11 s on 8 vCPUs (Intel Xeon).", "DD-RSH-CAM single point, with a search for lower states, in our DFT code (48 atoms): 174 s on 8 vCPUs (AMD EPYC).", "DD-RSH-CAM relaxation, with a search for lower states, in our DFT code, 4 runs (48 to 49 atoms): 75 to 788 s each on 8 vCPUs (AMD EPYC, Intel Xeon).", "DD-RSH-CAM band edges of the host in our DFT code, 2 runs (4 atoms): 8 to 14 s each on 16 vCPUs (AMD EPYC, Intel Xeon).", "DD-RSH-CAM relaxation of the host's own cell in our DFT code (4 atoms): 11 s on 8 vCPUs (AMD EPYC).", "HSE06 single point of a reference in our DFT code (2 atoms): 10 s on 8 vCPUs (AMD EPYC).", "r²SCAN single point, with a search for lower states, in our DFT code, 2 runs (48 to 49 atoms): 34 to 51 s each on 8 vCPUs (AMD EPYC).", "r²SCAN single point of a reference in our DFT code (2 atoms): 9 s on 8 vCPUs (AMD EPYC)."]}